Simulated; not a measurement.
{"formula": "CsLiSrCl4", "space_group": "P2_1/m", "property": "refractive index and optical absorption", "method": {"name": "r²SCAN+rVV10 by independent particles, moved to HSE06's gap, without excitons, local fields, phonons or spin–orbit coupling", "program": "dft", "known_error": "In our tests on 54 crystals with direct gaps over 1.2 eV, it missed the refractive index measured below the gap by 3% on average, while Abbe numbers were about a quarter too high, and absorption near the edge was often only half the measured."}, "notes": ["The onsets rest on HSE06's gap, which is too narrow in such halides, and leave out excitons, which lower a real edge and so take back part of that error. In our tests on five, that gap lay from 1.5 eV under the measured edge of absorption to 0.3 above it.", "The remaining notes are on the crystal's structure and ground state.", "The gap of a halide in r²SCAN+rVV10 is typically 25 to 35% too narrow, by our tests."], "values": {"refractive_index_at_long_wavelengths": 1.65, "electronic_permittivity": 2.73, "refractive_index_at_589_nm": 1.67, "refractive_index_at_589_nm_by_polarisation": {"along b": 1.66, "nearly perpendicular to the bc plane": 1.67, "at 5° from c": 1.68}, "birefringence_at_long_wavelengths": 0.02, "birefringence_at_589_nm": 0.021, "abbe_number": 49, "onset_of_direct_absorption_at_1_per_μm_eV": 6.78, "onset_above_band_gap_eV": 0.28, "onset_of_direct_absorption_at_10_per_μm_eV": 7.48, "direct_absorption_at_589_nm_per_μm": 0, "efficiency_of_an_ideal_solar_cell_0.5_μm_thick_by_direct_absorption_percent": 0.0}, "structure": {"cell": {"a": 6.636, "b": 6.883, "c": 9.343, "beta": 110.74}, "sites": [["Cs", "2e", 0.2382, 0.25, 0.4377], ["Li", "2e", 0.7099, 0.25, 0.8154], ["Sr", "2e", 0.2731, 0.25, 0.95], ["Cl", "2e", 0.9059, 0.25, 0.6584], ["Cl", "2e", 0.9265, 0.25, 0.0679], ["Cl", "4f", 0.4753, -0.005, 0.7878]], "relaxed_in": "r²SCAN+rVV10", "starting_structure": "a calculated one from the Alexandria database"}, "ground_state": {"method": "r²SCAN+rVV10", "program": "dft", "energy_above_hull_meV_per_atom": 28, "magnetic_order": "none"}, "notes_on_the_results": {"notes": ["Every transition is moved up by 0.72 eV, which makes the least direct gap 6.50 eV, as in HSE06. That is also its band gap.", "The transition across r²SCAN+rVV10's least direct gap, at Γ, is allowed: its Kane energy 2|p|²/m is 1.33 eV, as a mean over polarisations.", "Some polarisation reaches 1 per μm at 6.54 eV, and at 6.93 eV all of them do, a spread of 0.39 eV. The first polarisation lies along b and the last at 7° from c, 90° apart.", "Up to 14 eV, the mean ε₂, smoothed by 0.1 eV, has a peak of 4.3 at 9.6 eV."]}, "run_times": {"this_property": ["HSE06 single point with band energies (14 atoms, 18 k-points, bands at 7 k-points): 9 s on 16 vCPUs (AMD EPYC).", "r²SCAN+rVV10 single point with independent-particle optics (14 atoms, 54 k-points, 137 bands, k·p interpolation between the k-points): 2.0 min on 4 vCPUs (Intel Xeon).", "r²SCAN+rVV10 single point with independent-particle optics (14 atoms, 54 k-points, 1 k-point for the optics, 54 empty bands): 57 s on 4 vCPUs (Intel Xeon).", "Together these used 14 vCPU-minutes."]}}